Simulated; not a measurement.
{"title": "an adsorbed Ir atom taking F from the terrace, and leaving as IrF, on Ir(111) with 1 F on the cell's terrace", "sort": "a metal adatom's uptake of a ligand, and its desorption", "process": "chemical etching, by neutral molecules or atoms in a vacuum, with no ions, light or solvent", "equation": "*Ir + *F → IrF(g)", "notation": "A star marks an atom or group that is bound to the metal, and (g) one molecule in the gas. The adatom is written with every ligand that touches it, whether or not that also touches the terrace.", "surface": "Ir(111), with one Ir adatom as *Ir, and 1 further F on the terrace in each cell (1.0 per nm²). A learned potential relaxed 240 arrangements, and DFT 3 of the lowest that have just those ligands on the adatom, a further F near it and a whole terrace. The lowest that kept those ligands and the terrace in DFT is used, and another form may be lower.", "series": [{"series": "A metal's adatom takes a ligand from the terrace and desorbs (the element that it takes: F; the atoms of that element that it already has: 0; its other ligands, which are O atoms: 0; the atoms of that element on the cell's terrace: 1)", "what_changes": "the metal and its face", "here": "Ir on Ir(111)"}, {"series": "A metal's adatom takes a ligand from the terrace and desorbs (the metal and its face: Ir on Ir(111); the atoms of that element that it already has: 0; its other ligands, which are O atoms: 0; the atoms of that element on the cell's terrace: 1)", "what_changes": "the element that it takes", "here": "F"}, {"series": "A metal's adatom takes a ligand from the terrace and desorbs (the metal and its face: Ir on Ir(111); the element that it takes: F; its other ligands, which are O atoms: 0; the atoms of that element on the cell's terrace: 1)", "what_changes": "the atoms of that element that it already has", "here": 0}], "method": {"slab": "The slab was cut from the bulk crystal, with 4 atomic layers. The lowest 2 are held at the bulk's places. For this record DFT relaxed all but the 32 held atoms of the slab's 66 (Ir₆₅F), in a periodic cell of 10.84 by 10.84 Å at 120° (1.02 nm²) that is 22.5 Å high.", "dft": "Plane-wave PAW DFT, with a cutoff of 570 eV (around which the plane waves fade out), a 3×3 mesh of k-points shifted from Γ by 0.5 and 0.5 of a step, Gaussian smearing of 0.2 eV and a dipole correction. Each gas is one molecule in a box, at the same cutoff. Structures were converged on r²SCAN+rVV10's own forces, to 0.03 eV/Å unless a doubt says otherwise, by our optimiser, in which a learned potential only chooses the next point. Each energy is then a single point with a search for lower electronic states, magnetic ones included. The values in rev-vdW-DF2 and RPBE are such single points on r²SCAN+rVV10's structures, and not those methods' own minima or saddles. RPBE has no dispersion term, so can put a state that dispersion binds, as it does a large adsorbed molecule, far too high.", "search": "Paths were searched with the potential PET-MAD (PET-MAD-S 1.6, learned from r²SCAN without spin), with D3(BJ) added. From 2 choices of reacting atoms it relaxed 102 poses with the bonds half made, tried to climb from 9 of them to saddles, and drove the bonds from 10 other starts, and found 11 paths, repeats included. The choices were of these sorts: with F pulled along the terrace; with F pulled off the terrace. 4 of the lowest paths were then tried in DFT. The record gives the lowest, preferring those without side reactions. Each saddle has a negative curvature in DFT, and was followed down on both sides. A lower path, or another reaction altogether, may exist. Beside those counts, a second search from 28 new starts, with another learned potential, offered DFT two further paths. Lastly, a learned potential tried 41 hops, turns and uptakes, in search of a lower route, with any minima that the terrace's symmetry or an exchange of like atoms relates taken as one. That gave none.", "zero_point_terms": "They are harmonic, from the vibrations of 6 atoms at and around the reacting bonds, with all the others held."}, "known_errors": ["This sort of step hasn't been checked against measurements. In a related check of 14 measured bonds of H, O, Cl and I atoms to metals, r²SCAN+rVV10 overbound by a mean 12% (28% in the four with a halogen), where RPBE erred by 5%.", "In 25 such steps whose site and path were searched again, from other seeds and harder, the barrier moved by a mean 0.09 eV (16%). It fell by 0.1 to 0.2 eV in four, and rose by 0.1 to 0.5 eV in six. ", "Energies are electronic ones, extrapolated to no smearing, with no zero-point, thermal or entropy terms and no spin–orbit coupling. They hold for this slab and coverage, and the slab's size wasn't varied for this case.", "The adatom stands for one that a step edge, an ion or earlier etching has supplied, and the cost of making it isn't included. Real metals often etch through a thicker reacted layer, or as dimers and trimers, which weren't calculated.", "In tests on other adsorbates, a slab of six planes bound them more strongly than this one, by a mean 0.11 eV in r²SCAN+rVV10 (5% for CO)."], "doubts": ["The leaving molecule has an open shell, for which semilocal DFT without spin–orbit coupling is less sure. That bears only on the energies to the gas.", "Some of these results are doubtful; see the notes after them."], "reacting_bonds": {"mechanism_searched": "The adatom binds one more F, which may also stay bound to the terrace. The path ends at the adsorbed IrF, if that has a minimum, and the desorption is then given only as an energy.", "bonds_to_form": ["Ir65–F66"], "bonds_free_to_break_or_stay": ["Ir54–F66"]}, "outcome": "One saddle was found on the path. The step's largest rise is from the path's end to the products apart. The barrier's saddle is that of the approach across the terrace, with the new bond's atoms still 3.6 Å apart. At the path's end the new ligand is on 1 terrace atom.", "values": [{"quantity": "barrier", "definition": "The energy of the saddle less that of the surface before the step.", "eV": {"r²SCAN+rVV10": 0.27, "rev-vdW-DF2": 0.29, "RPBE": 0.37}, "agreement": "The slab's 2 methods with dispersion span 0.02 eV, or 7% of r²SCAN+rVV10's value.", "zero_point_term_to_add_eV": {"r²SCAN+rVV10": -0.02}}, {"quantity": "reverse barrier", "definition": "The energy of the saddle less that of the path's end.", "eV": {"r²SCAN+rVV10": 0.48, "rev-vdW-DF2": 0.46, "RPBE": 0.46}, "agreement": "The slab's 2 methods with dispersion span 0.02 eV, or 4% of r²SCAN+rVV10's value.", "zero_point_term_to_add_eV": {"r²SCAN+rVV10": -0.01}}, {"quantity": "largest rise", "definition": "Each method's own largest rise from one state to a later one, between the reactants and the products, among the states that it calculated. In r²SCAN+rVV10 it's from the path's end to the products apart.", "eV": {"r²SCAN+rVV10": 4.94, "rev-vdW-DF2": 4.98, "RPBE": 3.8}, "agreement": "The slab's 2 methods with dispersion span 0.04 eV, or 1% of r²SCAN+rVV10's value.", "zero_point_term_to_add_eV": {"r²SCAN+rVV10": -0.02}}, {"quantity": "reaction energy", "definition": "The energy of the products apart less that of the surface before the step. It's negative where the step releases energy. The surface after was relaxed from this path's end, and may not be in its lowest form.", "eV": {"r²SCAN+rVV10": 4.74, "rev-vdW-DF2": 4.82, "RPBE": 3.72}, "agreement": "The slab's 2 methods with dispersion agree on the sign, and span 0.08 eV, or 2% of r²SCAN+rVV10's value. RPBE, without dispersion, has the same sign as r²SCAN+rVV10.", "zero_point_term_to_add_eV": {"r²SCAN+rVV10": -0.02}}, {"quantity": "reaction energy before anything leaves", "definition": "The energy of the path's end less that of the surface before the step. The path's end may not be the adsorbed product's lowest form.", "eV": {"r²SCAN+rVV10": -0.21, "rev-vdW-DF2": -0.16, "RPBE": -0.08}, "agreement": "The slab's 2 methods with dispersion agree on the sign, and span 0.05 eV, or 24% of r²SCAN+rVV10's value. RPBE, without dispersion, has the same sign as r²SCAN+rVV10.", "zero_point_term_to_add_eV": {"r²SCAN+rVV10": 0.0}}, {"quantity": "desorption energy of what leaves", "definition": "The energy of the products apart less that of the path's end. It includes the surface's relaxation afterwards, and no barrier to it was searched for. The path's end may not be the adsorbed product's lowest form.", "eV": {"r²SCAN+rVV10": 4.94, "rev-vdW-DF2": 4.98, "RPBE": 3.8}, "agreement": "The slab's 2 methods with dispersion agree on the sign, and span 0.04 eV, or 1% of r²SCAN+rVV10's value. RPBE, without dispersion, has the same sign as r²SCAN+rVV10.", "zero_point_term_to_add_eV": {"r²SCAN+rVV10": -0.02}}, {"quantity": "reaction energy to the lowest adsorbed product found", "definition": "The energy of the lowest adsorbed product of a separate search, to which no path was calculated, less that of the surface before the step. In it the adatom is on 3 terrace atoms, and has F at 1.86 Å (clear of the terrace).", "eV": {"r²SCAN+rVV10": -1.46, "rev-vdW-DF2": -1.42, "RPBE": -1.54}, "agreement": "The slab's 2 methods with dispersion agree on the sign, and span 0.04 eV, or 3% of r²SCAN+rVV10's value. RPBE, without dispersion, has the same sign as r²SCAN+rVV10."}, {"quantity": "desorption energy from the lowest adsorbed product found", "definition": "The energy of the products apart less that of this adsorbed product. No barrier to it was searched for.", "eV": {"r²SCAN+rVV10": 6.2, "rev-vdW-DF2": 6.25, "RPBE": 5.26}, "agreement": "The slab's 2 methods with dispersion agree on the sign, and span 0.05 eV, or 1% of r²SCAN+rVV10's value. RPBE, without dispersion, has the same sign as r²SCAN+rVV10."}], "rate_constants": {"about": "log₁₀ of rates in s⁻¹ over one saddle at one site, by harmonic transition-state theory. Each takes its method's energies, and r²SCAN+rVV10's quantum vibrations of the atoms that the zero-point terms cover, with those under 50 cm⁻¹ raised to that. The spread is that of the methods with dispersion. It isn't the whole error, since tunnelling, other paths, anharmonic motion and the other atoms' entropy are left out. None is given where a barrier is too low for the theory, or from a molecule that the method binds by under 3kT. They haven't been checked against measurements, and aren't rates of growth or etching.", "tables": [{"of": "From the surface before the step over the saddle. The products lie above this saddle, so the whole step can be far slower.", "rates": [{"celsius": 25, "log10_per_second": {"r²SCAN+rVV10": 8.0, "rev-vdW-DF2": 7.7, "RPBE": 6.4}, "spread_in_decades": 0.3}, {"celsius": 250, "log10_per_second": {"r²SCAN+rVV10": 10.0, "rev-vdW-DF2": 9.8, "RPBE": 9.0}, "spread_in_decades": 0.2}, {"celsius": 600, "log10_per_second": {"r²SCAN+rVV10": 11.0, "rev-vdW-DF2": 10.9, "RPBE": 10.4}, "spread_in_decades": 0.1}]}, {"of": "Backwards from the path's end over the saddle.", "rates": [{"celsius": 25, "log10_per_second": {"r²SCAN+rVV10": 4.6, "rev-vdW-DF2": 5.1, "RPBE": 5.1}, "spread_in_decades": 0.5}, {"celsius": 250, "log10_per_second": {"r²SCAN+rVV10": 8.1, "rev-vdW-DF2": 8.4, "RPBE": 8.4}, "spread_in_decades": 0.3}, {"celsius": 600, "log10_per_second": {"r²SCAN+rVV10": 10.0, "rev-vdW-DF2": 10.1, "RPBE": 10.1}, "spread_in_decades": 0.1}]}]}, "notes": ["In rev-vdW-DF2 the atoms' moments differ much from r²SCAN+rVV10's in the surface before the step, the saddle and the path's end.", "In RPBE the atoms' moments differ much from r²SCAN+rVV10's in the surface before the step, the saddle and the path's end."], "states": {"about": "All of these are r²SCAN+rVV10's, unless a key names another method. An atom's number is its place in the cell, and a bonded neighbour is any atom within about 1.3 times the sum of the covalent radii, which at a saddle can be a mere contact. Energies count from the surface before the step, with any arriving gas far away. An imaginary wavenumber is from DFT's curvature along a direction that the optimiser's model gave, so its size is a lower limit. Atoms' moments are Hirshfeld's. Where a molecule has no bound empty level, its LUMO is a state of its box. A d band's centre is taken from 10 eV below the Fermi level to 5 eV above. The dipole is the whole cell's, and is positive where its positive end is on top.", "in_order": [{"state": "the surface before the step", "is": "a minimum", "energy_eV": 0.0, "lengths_Å": {"Ir65–F66": 4.14, "Ir54–F66": 1.95}, "bonded_neighbours_Å": {"Ir54": "F66 1.95, 9 Ir at 2.67 to 2.74", "Ir65": "Ir55 2.45, Ir51 2.45, Ir56 2.46", "F66": "Ir54 1.95"}, "bader_charges_e": {"Ir54": 0.34, "Ir65": -0.02, "F66": -0.61}, "moments_muB": {"cell": 1.82, "Ir54": 0.0, "Ir65": 1.02, "F66": 0.0}, "work_function_eV": 5.4, "d_band_centres_from_the_fermi_level_eV": {"Ir54": -2.62, "Ir65": -2.02}, "dipole_e_Å": 0.14}, {"state": "the path's start", "is": "a minimum", "energy_eV": 0.0, "lengths_Å": {"Ir65–F66": 4.13, "Ir54–F66": 1.95}}, {"state": "the saddle", "is": "a saddle", "energy_eV": 0.27, "lengths_Å": {"Ir65–F66": 3.65, "Ir54–F66": 2.14}, "angles_deg": {"Ir54–F66–Ir65": 100}, "imaginary_wavenumber_per_cm": 66, "bonded_neighbours_Å": {"Ir54": "F66 2.14, 9 Ir at 2.66 to 2.77", "Ir65": "Ir56 2.45, Ir51 2.45, Ir55 2.46", "F66": "Ir54 2.14, Ir50 2.31"}, "bader_charges_e": {"Ir54": 0.19, "Ir65": -0.02, "F66": -0.63}, "moments_muB": {"cell": 1.78, "Ir54": 0.0, "Ir65": 0.96, "F66": 0.0}, "work_function_eV": 5.27, "dipole_e_Å": 0.21, "other_bonds_since_the_reactants": "Ir50–F66 formed"}, {"state": "the path's end", "is": "a minimum", "energy_eV": -0.21, "lengths_Å": {"Ir65–F66": 2.25, "Ir54–F66": 3.55}, "bonded_neighbours_Å": {"Ir54": "9 Ir at 2.64 to 2.74", "Ir65": "F66 2.25, Ir51 2.41, Ir55 2.41, Ir56 2.52", "F66": "Ir50 2.16, Ir65 2.25"}, "bader_charges_e": {"Ir54": -0.05, "Ir65": 0.21, "F66": -0.64}, "moments_muB": {"cell": 1.3, "Ir54": 0.0, "Ir65": 0.7, "F66": 0.01}, "work_function_eV": 5.43, "dipole_e_Å": 0.12, "other_bonds_since_the_reactants": "Ir50–F66 formed"}, {"state": "the surface after the step", "is": "a minimum", "bonded_neighbours_Å": {"Ir54": "9 Ir at 2.68 to 2.71"}, "bader_charges_e": {"Ir54": -0.07}, "work_function_eV": 5.63, "dipole_e_Å": 0.01}, {"state": "the leaving gas", "is": "a molecule of IrF", "lengths_Å": {"Ir65–F66": 1.82}, "bonded_neighbours_Å": {"Ir65": "F66 1.82", "F66": "Ir65 1.82"}, "bader_charges_e": {"Ir65": 0.52, "F66": -0.52}, "moments_muB": {"molecule": 2.0, "Ir65": 1.88, "F66": 0.12}, "homo_lumo_gap_eV": {"r²SCAN+rVV10": 1.56}}]}, "structures": {"about": "Positions in Å of the reacting groups and the atoms that hold them, with the vacuum along +z. The minima and saddles are r²SCAN+rVV10's. The slab is periodic in its plane, so two bonded atoms may be printed a cell apart.", "the path's start": "Ir50 4.04 -0.82 12.56; Ir51 2.62 1.51 12.64; Ir54 6.78 -0.79 12.63; Ir55 5.49 1.54 12.62; Ir56 4.07 4.01 12.64; Ir65 4.06 2.34 14.44; F66 6.75 -0.79 14.58", "the saddle": "Ir50 4.07 -0.79 12.58; Ir51 2.60 1.51 12.65; Ir54 6.77 -0.77 12.60; Ir55 5.49 1.57 12.60; Ir56 4.06 4.02 12.64; Ir65 4.06 2.35 14.43; F66 5.55 -0.97 14.34", "the path's end": "Ir50 4.07 -0.79 12.65; Ir51 2.57 1.52 12.58; Ir54 6.81 -0.80 12.56; Ir55 5.56 1.53 12.59; Ir56 4.07 3.97 12.72; Ir65 4.06 2.08 14.39; F66 4.06 -0.15 14.71"}, "notes_on_the_results": {"doubts": ["Another form of this site took a further ligand with no barrier as DFT relaxed it, and ended 0.20 eV below the one that is used."]}, "run_times": ["search for an adatom's site with the learned potential PET-MAD and D3(BJ), 2 runs (66 atoms): 348 to 826 s each on 16 vCPUs (AMD EPYC).", "r²SCAN+rVV10 relaxation, with the learned potential PET-MAD choosing the steps, 7 runs (64 to 66 atoms): 179 to 965 s each on 16 vCPUs (AMD EPYC, Intel Xeon).", "r²SCAN+rVV10 single point, with a search for lower electronic states, 10 runs (64 to 66 atoms): 431 to 2,300 s each on 16 vCPUs (AMD EPYC, Intel Xeon, Intel Xeon 6975P-C).", "r²SCAN+rVV10 relaxations of a molecule in the DFT code, from several shapes and spins (2 atoms): 459 s on 8 vCPUs (AMD EPYC).", "search for the step's paths with the learned potential PET-MAD and D3(BJ) (66 atoms): 610 s on 16 vCPUs (AMD EPYC).", "starts for a second search with the learned potential PET-MAD and D3(BJ) (66 atoms): 492 s on 8 vCPUs (AMD EPYC).", "searches for saddles and their ends with a learned potential, and not DFT, 5 runs (66 atoms): 3 to 32 s each on one shared H100.", "single points on a second search's paths with the learned potential PET-MAD and D3(BJ) (66 atoms): 51 s on 4 vCPUs (AMD EPYC).", "r²SCAN+rVV10 search for saddles and their ends in the DFT code, with the learned potential PET-MAD choosing the steps (66 atoms): 14,482 s on 16 vCPUs (AMD EPYC).", "r²SCAN+rVV10 relaxation of a molecule in the DFT code, with the learned potential PET-MAD choosing the steps, 2 runs (2 atoms): 37 to 93 s each on 8 vCPUs (AMD EPYC).", "r²SCAN+rVV10 single point of a molecule in the DFT code, with a search for lower electronic states, 2 runs (2 atoms): 43 to 85 s each on 8 vCPUs (Intel Xeon).", "rev-vdW-DF2 single point of a molecule in the DFT code, with a search for lower electronic states (2 atoms): 123 s on 8 vCPUs (Intel Xeon).", "RPBE single point of a molecule in the DFT code, with a search for lower electronic states (2 atoms): 23 s on 8 vCPUs (Intel Xeon).", "rev-vdW-DF2 single point, with a search for lower electronic states, 2 runs (66 atoms): 332 to 351 s each on 16 vCPUs (AMD EPYC).", "RPBE single point, with a search for lower electronic states, 2 runs (66 atoms): 538 to 675 s each on 16 vCPUs (Intel Xeon).", "rev-vdW-DF2 single points on 3 structures in the DFT code, with a search for lower electronic states (66 atoms): 2,217 s on 16 vCPUs (Intel Xeon).", "RPBE single points on 3 structures in the DFT code, with a search for lower electronic states (66 atoms): 1,026 s on 16 vCPUs (AMD EPYC).", "r²SCAN+rVV10 force constants by finite differences in the DFT code, 4 runs (64 to 66 atoms): 1,756 to 6,472 s each on 16 vCPUs (AMD EPYC, Intel Xeon).", "r²SCAN+rVV10 force constants by finite differences in the DFT code (2 atoms): 168 s on 8 vCPUs (Intel Xeon).", "relaxations with a learned potential, and not DFT (66 atoms): 1 s on one shared H100."]}